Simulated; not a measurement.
{"series": "A molecule breaks one of a surface atom's bonds (the proton's relay: none; the surface: Si(110), with one F on each top Si atom; the site: 1; the bond: to *Si (a back bond); the atom's end groups: F₂; the atom's bonds to the solid: 2; the earlier steps: 1 × F₂)", "what_changes": "the etchant", "about": "These values are gathered from the members' own records, and the series may have further members that aren't given here. A pair of members is compared in the methods that have both. The methods disagree on it if two put it in opposite orders, each by more than any stated margin, and it's otherwise too close to tell if one is within that margin. Signs are counted likewise. A percentage is null where the mean size is within the margin. Agreement between methods doesn't show that they're right.", "quantities": [{"quantity": "the reaction energy, in eV", "methods_and_checks": [{"for": ["F₂"], "about": "Plane-wave PAW DFT on slabs in VASP 6.6.1, with no zero-point terms. A learned potential proposed the structures, r²SCAN+rVV10 converged them, and any other method is a single point on those. Where 17 saddles from the same search were set against experiments, mostly for small molecules on silicon and metals, r²SCAN+rVV10's energy from the gas was off by 0.38 eV on average (70% of their mean size), and too low in 16. Against seven measured activation energies of eliminations from silanes, halodisilanes and germanes in the gas, r²SCAN+rVV10 with zero-point terms was off by 0.18 eV on average (8%), and missed our mark on the changes between like reactions (0.28 eV off, or about 100% of their mean size). On those molecules ωB97M-V (7%) and CCSD(T) (5%) met our marks. The highest step of one atom's removal didn't predict the measured activation energies of eight whole etches of Si and SiO₂, and missed our mark. Three of those, all by halogens or their atoms, had a stage for which no path to a stable product was found, and the other five were off by 0.8 eV on average (about 80%). These checks, and any counts of repeated searches, are from calculations in our DFT code, another code. The quickest 26 of 28 steps that were searched afresh in both codes had the same sort of outcome, though in one a search found only a part of the path. Their r²SCAN+rVV10 barriers and other energies differed by a mean 0.018 eV (under 2%), and by at most 0.05 eV but for two reaction energies (0.13 and 0.28 eV), whose searches probably found different products. The other 2 weren't compared. RPBE has no dispersion term, so can put a state that dispersion binds, as it does a large adsorbed molecule, far too high. The methods' agreement is therefore also counted without it."}, {"for": ["HF"], "about": "Plane-wave PAW DFT on slabs in VASP 6.6.1, with no zero-point terms. A learned potential proposed the structures, r²SCAN+rVV10 converged them, and any other method is a single point on those. Where 17 saddles from the same search were set against experiments, mostly for small molecules on silicon and metals, r²SCAN+rVV10's energy from the gas was off by 0.38 eV on average (70% of their mean size), and too low in 16. Against seven measured activation energies of eliminations from silanes, halodisilanes and germanes in the gas, r²SCAN+rVV10 with zero-point terms was off by 0.18 eV on average (8%), and missed our mark on the changes between like reactions (0.28 eV off, or about 100% of their mean size). On those molecules ωB97M-V (7%) and CCSD(T) (5%) met our marks. The highest step of one atom's removal didn't predict the measured activation energies of eight whole etches of Si and SiO₂, and missed our mark. Three of those, all by halogens or their atoms, had a stage for which no path to a stable product was found, and the other five were off by 0.8 eV on average (about 80%). These checks, and any counts of repeated searches, are from calculations in our DFT code, another code. The quickest 26 of 28 steps that were searched afresh in both codes had the same sort of outcome, though in one a search found only a part of the path. Their r²SCAN+rVV10 barriers and other energies differed by a mean 0.018 eV (under 2%), and by at most 0.05 eV but for two reaction energies (0.13 and 0.28 eV), whose searches probably found different products. The other 2 weren't compared. RPBE has no dispersion term, so can put a state that dispersion binds, as it does a large adsorbed molecule, far too high. The methods' agreement is therefore also counted without it. A value “on a cluster” is a hybrid's on the slab, corrected to the named method on a cluster that is cut from it, and so isn't independent of that hybrid's."}], "members": [{"member": "F₂", "note": "Its own record lists a doubt. A search for the etchant's first reaction there has a record of its own. Earlier steps pressed their atoms into a tight place, and the value includes the relief of any strain there.", "r²SCAN+rVV10": -8.51, "HSE06-D3(BJ)": -8.25, "rev-vdW-DF2": -8.08, "RPBE": -7.98}, {"member": "HF", "note": "Earlier steps pressed their atoms into a tight place, and the value includes the relief of any strain there.", "r²SCAN+rVV10": -2.0, "HSE06-D3(BJ)": -1.84, "rev-vdW-DF2": -1.87, "RPBE": -1.95, "ωB97M-V on a cluster": -2.04}], "agreement": {"margin": 0.03, "all methods but RPBE and ωB97M-V on a cluster": {"on_each_member's_sign": {"agree": 2, "disagree": 0}, "on_each_pair's_order": {"agree": 1, "disagree": 0}}, "all methods": {"on_each_member's_sign": {"agree": 2, "disagree": 0}, "on_each_pair's_order": {"agree": 1, "disagree": 0}}, "HSE06-D3(BJ) against r²SCAN+rVV10": {"on_each_member's_sign": {"agree": 2, "disagree": 0}, "on_each_pair's_order": {"agree": 1, "disagree": 0}, "mean_difference": 0.21, "mean_absolute_difference_as_percent_of_the_mean_size": 4.0, "mean_absolute_difference_in_changes_between_members_as_percent_of_their_mean_size": 1.5}, "rev-vdW-DF2 against r²SCAN+rVV10": {"on_each_member's_sign": {"agree": 2, "disagree": 0}, "on_each_pair's_order": {"agree": 1, "disagree": 0}, "mean_difference": 0.28, "mean_absolute_difference_as_percent_of_the_mean_size": 5.3, "mean_absolute_difference_in_changes_between_members_as_percent_of_their_mean_size": 4.6}, "RPBE against r²SCAN+rVV10": {"on_each_member's_sign": {"agree": 2, "disagree": 0}, "on_each_pair's_order": {"agree": 1, "disagree": 0}, "mean_difference": 0.29, "mean_absolute_difference_as_percent_of_the_mean_size": 5.5, "mean_absolute_difference_in_changes_between_members_as_percent_of_their_mean_size": 7.4}}}]}